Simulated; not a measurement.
{"formula": "Ag2GaAlO4", "space_group": "P-3m1", "property": "vacancy", "of": {"defect": "Ga vacancy", "charge": 0}, "method": {"name": "r²SCAN supercell, relaxed in a fixed cell", "program": "dft", "known_error": "In 25 pure metals the vacancy's energy was 0.3 eV from the measured one on average and up to 1.1 eV off, and five vacancies other than O's in compounds with a gap were 0.2 to 1.1 eV too low; no alloy or metallic compound was checked, and of magnetic compounds only two oxides, whose O vacancies were 0.3 and 0.9 eV too high."}, "notes": ["It is in a supercell of 96 atoms that repeats every 10.2 Å.", "In the compound the chemical potential of Ga is at most its element's, and wherever it is lower, the vacancy costs less by as much.", "Only the neutral defect was calculated, though in a crystal with a gap a charged one may cost less.", "The remaining notes are on the crystal's structure and ground state.", "r²SCAN puts Cu's and Ag's filled d levels too high, so such a compound's gap is typically 0.8 to 1.5 eV too narrow, and can close."], "caution": "Some of these results are doubtful; see the notes after them.", "values": {"formation_energy_with_its_atom_put_in_its_element_eV": 8.65, "the_same_with_no_atom_moved_eV": 9.72, "element_as": "α-Ga (space group Cmce)", "change_of_net_moment_muB": 3.0}, "structure": {"cell": {"a": 2.931, "c": 12.349}, "sites": [["Ag", "2d", "1/3", "2/3", 0.253], ["Ga", "1a", 0, 0, 0], ["Al", "1b", 0, 0, 0.5], ["O", "2d", "1/3", "2/3", 0.0827], ["O", "2d", "1/3", "2/3", 0.4238]], "relaxed_in": "r²SCAN", "starting_structure": "a calculated one from the Open Quantum Materials Database"}, "ground_state": {"method": "r²SCAN", "program": "dft", "energy_above_hull_meV_per_atom": 8, "magnetic_order": "none"}, "notes_on_the_results": {"notes": ["Relaxing moves the nearest atoms: 6 O by 0.16 Å outwards.", "The crystal's gap in r²SCAN is 1.49 eV, and the vacancy leaves 1.1 electrons in it, about 0.2 eV above the valence band, and 3.0 empty states in it, about 0.3 eV above the valence band. Further filled levels lie up to about 0.1 eV above the valence band.", "Many real oxides, nitrides and halides trap a hole on one or two anions beside a cation's vacancy, and a functional without exact exchange tends to spread it. So such a vacancy's empty levels may lie much deeper in the gap, and nothing here shows that it is a shallow acceptor.", "A learned potential (PET-OMat) gave DFT its first guess, and found no other low minimum by pushing the atoms around this vacancy. Four further starting structures for DFT had a new bond between two of the vacancy's anions, or one anion moved into the empty site. Those gave no clearly lower form. Also relaxed: the same site from a starting structure with bonded anions, 1.15 eV higher (its largest move is O's 0.76 Å and its shortest new contact is O–O at 1.45 Å)."]}, "run_times": {"this_property": ["The learned potential PET-OMat, relaxations of a supercell with a vacancy (95 atoms, 1 defect position): 40 s on 16 vCPUs (Intel Xeon).", "r²SCAN relaxation in a fixed cell, 11 runs (2×2×2 k-mesh): from 16 s (96 atoms, 4 steps) to 2.2 min (95 atoms, 16 steps) on 16 vCPUs (AMD EPYC), summing to 11 min.", "r²SCAN single point, 20 runs (95 atoms, spin-polarised): from 22 s to 94 s (both of those: 2×2×2 k-mesh) on 16 vCPUs (AMD EPYC), summing to 19 min.", "r²SCAN single point, 2 runs (8 atoms): 4 s (96 k-points) and 5 s (324 k-points) on 4 vCPUs (AMD EPYC 9R45).", "Together these used 8.2 vCPU-hours.", "Its runs, timed or not, include those on the perfect crystal, but not any shared ones behind its element's energy."]}}